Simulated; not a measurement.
{"formula": "C16H28O2S2Si4", "space_group": "P-1", "property": "Bader charges", "method": {"name": "r²SCAN+rVV10, with Bader's analysis of the density", "program": "our DFT code", "known_error": "In our tests on over 100 crystals, our DFT code's and VASP's mean charges of an element differed by 0.01 e in the median, and by about 0.3 e at most, in perchlorates, where our DFT code's match a calculation with all the electrons."}, "notes": ["Sites are numbered by element in the order of the structure's list, and are given only where an element's atoms differ by 0.05 e or more.", "A Bader charge is not an oxidation state: in a salt it's usually smaller, and in an alloy it also counts how the atoms share the space.", "Our own script averages the atoms' charges, and gives any maximum of the density on a bond between two like atoms of a non-metal or metalloid to those atoms.", "The remaining notes are on the crystal's structure and ground state.", "In a crystal of molecules, the gap in r²SCAN+rVV10 was typically 35 to 45% narrower than by G₀W₀ in our tests."], "values": {"mean_charges_e": {"H": 0.03, "Si": 3.06, "C": -0.64, "O": -1.69, "S": 0.22}, "charges_of_unlike_sites_e": {"H1": 0.04, "H2": 0.06, "H3": 0.07, "H4": 0.02, "H5": 0.03, "H6": 0.04, "H7": 0.03, "H8": 0.02, "H9": 0.02, "H10": 0.03, "H11": 0.02, "H12": 0.01, "H13": 0.04, "H14": 0.05, "C1": -0.81, "C2": -0.04, "C3": -0.04, "C4": -0.8, "C5": -0.81, "C6": -0.89, "C7": -0.83, "C8": -0.91}, "mean_basin_volumes_Å3": {"H": 7.2, "Si": 4.0, "C": 13.7, "O": 17.3, "S": 24.8}}, "structure": {"cell": {"a": 6.631, "b": 8.067, "c": 11.296, "alpha": 73.63, "beta": 72.96, "gamma": 73.69}, "sites": [["H", "2i", -0.0198, 0.2994, 0.3584], ["H", "2i", 0.0033, 0.3437, 0.5699], ["H", "2i", 0.0733, 0.3712, 0.7774], ["H", "2i", 0.1312, 0.2156, 0.2225], ["H", "2i", 0.1282, 0.0775, 0.3755], ["H", "2i", 0.1325, 0.8929, 0.2128], ["H", "2i", 0.1889, 0.5136, 0.9218], ["H", "2i", 0.1932, 0.8426, 0.0623], ["H", "2i", 0.2125, 0.2853, 0.9889], ["H", "2i", 0.2365, 0.7895, 0.746], ["H", "2i", 0.3402, 0.9745, 0.0906], ["H", "2i", 0.3612, 0.8472, 0.8427], ["H", "2i", 0.3554, 0.4078, 0.0299], ["H", "2i", 0.3443, 0.9813, 0.6909], ["Si", "2i", 0.366, 0.2885, 0.3241], ["Si", "2i", 0.4665, 0.6592, 0.1828], ["C", "2i", 0.1297, 0.2123, 0.3201], ["C", "2i", 0.1637, 0.325, 0.5841], ["C", "2i", 0.202, 0.3401, 0.6968], ["C", "2i", 0.2644, 0.8606, 0.1326], ["C", "2i", 0.302, 0.3914, 0.9519], ["C", "2i", 0.3495, 0.2882, 0.4918], ["C", "2i", 0.37, 0.8447, 0.745], ["C", "2i", 0.4184, 0.3139, 0.6938], ["O", "2i", 0.3411, 0.4946, 0.2412], ["S", "2i", 0.4308, 0.7303, 0.4504]], "relaxed_in": "r²SCAN+rVV10", "starting_structure": "a measured one from the Crystallography Open Database"}, "ground_state": {"method": "r²SCAN+rVV10", "program": "our DFT code", "energy_above_hull_meV_per_atom": 119, "magnetic_order": "none"}, "notes_on_the_results": {"notes": ["The basins leave out 4% of the cell, where the density is under 0.001 electrons per bohr³."]}, "run_times": {"this_property": ["Our DFT code, r²SCAN+rVV10 single point with Bader charges (52 atoms, 90 k-points): 34 s on 16 vCPUs (AMD EPYC)."]}}